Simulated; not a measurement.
{"formula": "BaRhZn2Ga", "space_group": "P4/mmm", "property": "plasma frequency and Fermi velocity", "method": {"name": "r²SCAN", "program": "The DFT code and BoltzTraP2 26.3.1", "known_error": "In our tests on 28 metals, its plasma frequencies missed the measured ones by 13% in the median and were mostly too high, most of all in the magnets Fe and FeSn, at 1.7 and 2.6 times the measured."}, "notes": ["BoltzTraP2 interpolated the bands from 2744 irreducible k-points. The sums over the Fermi surface are at 300 K, without spin–orbit coupling. The plasma frequency is Drude's, unscreened. All electrons are taken to have one mean free path λ, which isn't calculated. Correlations that make electrons heavier are left out."], "structure": {"cell": {"a": 4.896, "c": 4.759}, "sites": [["Ba", "1a", 0, 0, 0], ["Rh", "1d", 0.5, 0.5, 0.5], ["Zn", "2e", 0, 0.5, 0.5], ["Ga", "1c", 0.5, 0.5, 0]], "relaxed_in": "r²SCAN", "starting_structure": "a calculated one from the Alexandria database"}, "values": {"plasma_frequency_eV": 2.89, "rms_fermi_velocity_1e5_m_per_s": 3.83, "resistivity_times_mean_free_path_1e-16_ohm_m2": 26.5, "lowest_plasma_frequency_eV": 2.69, "highest_plasma_frequency_eV": 3.26, "resistivity_times_mean_free_path_along_best_axis_1e-16_ohm_m2": 22.9, "resistivity_times_mean_free_path_along_worst_axis_1e-16_ohm_m2": 28.8}, "ground_state": {"method": "r²SCAN", "program": "dft", "energy_above_hull_meV_per_atom": 13, "magnetic_order": "none"}, "notes_on_the_results": {"notes": ["The plasma frequency is 2.69 eV in the ab plane and 3.26 along c, with a root mean square of 2.89. On their own k-mesh, these sums have 0.50 states per eV and atom at the Fermi level.", "The resistivity times λ is 28.8 × 10⁻¹⁶ Ω m² in the ab plane and 22.9 along c, with a harmonic mean of 26.5."]}, "run_times": {"this_property": ["r²SCAN single point with band energies, 6 runs (5 atoms, 392 k-points): from 10 s (bands at 75 k-points) to 21 s (bands at 320 k-points) on 4 vCPUs (AMD EPYC), summing to 90 s.", "r²SCAN single point with band energies, 3 runs (5 atoms, 392 k-points): from 9 s (bands at 1,100 k-points) to 20 s (bands at 2,744 k-points) on 16 vCPUs (AMD EPYC), summing to 39 s.", "BoltzTraP2, band interpolation and Boltzmann transport, 5 runs (5 atoms, 3 bands): from 8 s (75 irreducible k-points) to 71 s (2,744 irreducible k-points) on 4 vCPUs (AMD EPYC), summing to 1.9 min.", "Together these used 24 vCPU-minutes."]}}